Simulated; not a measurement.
{"formula": "YCu2O4", "space_group": "I4_1/a", "property": "surface energy and band edges", "of": {"face": "(2 1 1)", "terminations": ["Cu, with O at 0.60 Å beneath it as cut", "O, with YO2 at 0.30 Å beneath it as cut"]}, "method": {"name": "r²SCAN on a slab, with HSE06 for the band edges that are marked so", "program": "dft", "known_error": "Magnets with a gap are untested, and on ten faces of other crystals ionisation energies were on average 0.8 eV too low in r²SCAN and 0.4 eV off in HSE06, and up to 1.7 and 1.1 too low."}, "notes": ["The slab was started in the crystal's magnetic order, and no other was tried at the face.", "The band edges given are the crystal's own.", "The surface stress is rough: in our test on one face of a metal, it went from 0.8 to 1.9 N/m with the mesh and the thickness.", "The moments are sizes, for each element's outermost atoms, however deep those lie. Each is within a sphere whose radius is about 0.4 of its atom's shortest bond, so a change in that bond at the face changes the value by that alone.", "The cut breaks 9.5 Y–O (2.36 to 2.37 Å) and 6.3 Cu–O (1.84 to 1.86 Å) bonds per nm², for the two new faces together.", "The slab's two sides differ, so its energy and stress are their means, and any pair of numbers is in the order of the terminations.", "The slab's atoms weren't shaken in DFT, so any distortion that orders the orbitals at the face may have been missed. In our tests with a U on six faces whose ions have a choice of orbitals, shaking lowered two surface energies, by 12 and 23%.", "The slab is bare and stoichiometric. A learned potential (PET-OMat) chose its cut and starting positions, from which r²SCAN relaxed it, with its middle held. A reconstruction may have been missed.", "The remaining notes are on the crystal's structure and ground state.", "r²SCAN can choose the wrong magnetic order, or give one to a crystal that really has none."], "caution": "Some of these results are doubtful; see the notes after them.", "structure": {"origin_choice": 2, "cell": {"a": 5.637, "c": 9.561}, "sites": [["Y", "4a", 0, 0.25, 0.125], ["Cu", "8d", 0, 0, 0.5], ["O", "16f", 0.1465, 0.0405, 0.3232]], "relaxed_in": "r²SCAN", "starting_structure": "a calculated one from the Alexandria database", "slab": {"atoms": 112, "thickness_A": 19.2, "surface_cell": {"a": 6.27, "b": 10.23, "gamma": 99.1}}}, "values": {"mean_surface_energy_J_per_m2": 1.32, "ionisation_energy_eV": [5.2, 5.28], "electron_affinity_eV": [4.8, 4.88], "ionisation_energy_hse06_eV": [5.83, 6.55], "electron_affinity_hse06_eV": [3.97, 4.69], "work_function_eV": [4.98, 5.06], "mean_tensile_surface_stress_averaged_over_directions_N_per_m": 2.8, "outer_atoms_move_out_from_slab_middle_A": [{"Cu": -0.48}, {"O": -0.15}], "moment_within_spheres_of_topmost_atoms_μB": [{"Cu": 0.02}, {"Cu": {"least": 0, "greatest": 0.54}}], "their_moment_within_spheres_in_the_crystal_μB": [{"Cu": 0.02}, {"Cu": {"least": 0.02, "greatest": 0.57}}]}, "ground_state": {"method": "r²SCAN", "program": "dft", "energy_above_hull_meV_per_atom": 0, "magnetic_order": "antiferromagnetic"}, "notes_on_the_results": {"notes": ["Relaxing moves O atoms by up to 1.2 Å, so the values are of a face that has rearranged, and may no longer end as it was cut.", "The slab has no gap. That may be because its faces have states of their own or charge passes between them, but also because its d or f electrons have filled other orbitals than in the crystal, so all its values are doubtful.", "HSE06 was run on a mesh that is coarse for a slab with no gap, so its band edges are less sure.", "HSE06 changes the step in potential across the face by 0.5 eV, far more than usual, so its band edges are less sure.", "The remaining notes are on the crystal's structure and ground state.", "In its magnetic order, a distortion strains the crystal by up to 1.8% and shifts atoms by up to 0.05 Å, which is averaged out in the structure that is given.", "Without a U, the gap in r²SCAN of a compound with moments on an open d shell can be several times too narrow."]}, "run_times": {"this_property": ["The learned potential PET-OMat, first guess at the structure, which DFT may not use (14 atoms): 10 s on 4 vCPUs (AMD EPYC).", "The learned potential PET-OMat, screening and relaxations of candidate slabs, 3 runs (at most 96 atoms): from 99 s (1 face) to 5.2 min (12 faces) on 16 vCPUs (AMD EPYC), summing to 9.1 min.", "r²SCAN single point, 25 runs (spin-polarised): from 15 s (14 atoms, 175 k-points) to 20 min (112 atoms, 54 k-points, cell with vacuum) on 16 vCPUs (AMD EPYC), summing to 2.1 h.", "r²SCAN relaxation in a fixed cell, 11 runs (spin-polarised, cell with vacuum): from 85 s (42 atoms, 16 k-points, 5 steps) to 12 min (112 atoms, 24 k-points, 7 steps) on 16 vCPUs (AMD EPYC), summing to 63 min.", "HSE06 single point with band energies (14 atoms, 48 k-points, bands at 2 k-points, spin-polarised): 44 s on 16 vCPUs (AMD EPYC).", "r²SCAN single point with band energies (14 atoms, 48 k-points, bands at 1 k-point, spin-polarised): 17 s on 4 vCPUs (AMD EPYC).", "r²SCAN single point with band energies, 3 runs (spin-polarised): from 12 s (14 atoms, 128 k-points, bands at 1 k-point) to 11 min (140 atoms, 12 k-points, bands at 17 k-points, cell with vacuum) on 16 vCPUs (AMD EPYC), summing to 21 min.", "HSE06 single point (70 atoms, 8 k-points, spin-polarised, cell with vacuum): 9.1 min on 32 vCPUs (AMD EPYC).", "HSE06 single point, 3 runs (spin-polarised, cell with vacuum): from 6.2 min to 9.8 min (both of those: 42 atoms, 16 k-points) on 16 vCPUs (AMD EPYC), summing to 23 min.", "Together these used 70 vCPU-hours.", "These runs were for 4 cuts of its faces together."]}}